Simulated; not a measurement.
{"formula": "Cd4TeSe3", "space_group": "P-43m", "property": "phonon spectrum", "method": {"name": "harmonic phonons by finite displacements in r²SCAN+rVV10", "program": "The DFT code for the forces and phonopy 4.13 for the interpolation, with our own scripts for the force constants and sums", "known_error": "In our tests of r²SCAN on insulators without moments, the highest optical frequency at Γ, without any longitudinal shift, was typically 1.3% from the measured one (91 crystals) and the entropy at 298 K 1.2% (62), with nine in ten within about 6 and 4%, but one soft polar mode was 30% too low."}, "notes": ["The force constants are from frozen waves at 4 distinct wavevectors, on a superlattice that is at least 12 Å across.", "The LO–TO splitting is from Born charges and ε∞ found by perturbation theory with r²SCAN.", "The optical frequencies at Γ are without the shift of the longitudinal modes.", "The sums over the modes are given whether or not the crystal survives to each temperature, and leave out anharmonicity and thermal expansion.", "An instability between the calculated wavevectors could be missed, as could a weak one to a uniform strain.", "The Debye temperature is that of a Debye spectrum with the same mean frequency, and can lie far from the usual one, which rests on the sound waves.", "The dispersion's lines are in the reciprocal axes of the conventional cell, and run from Γ up to the wave that doubles the primitive cell. A point with * is interpolated, which is least sure for the lowest branches, and can make a real mode imaginary. At ζ = 0 the longitudinal modes have their shift for that direction.", "The values leave out spin–orbit coupling.", "The remaining notes are on the crystal's structure and ground state.", "Without spin–orbit coupling, a narrow gap in r²SCAN+rVV10 of a compound of Sb, Te, Hg or Tl can be too wide as well as too narrow.", "With spin–orbit coupling a gap in r²SCAN+rVV10 is usually too narrow, so it needn't be nearer the real one than the gap without."], "values": {"has_imaginary_modes": false, "highest_frequency_cm-1": 198, "optical_frequencies_at_gamma_cm-1": [37, 37, 37, 37, 37, 37, 137, 137, 139, 152, 152, 152, 166, 166, 166, 175, 175, 175, 179, 179, 179], "highest_longitudinal_frequency_at_gamma_cm-1": 198, "frequencies_at_zone_boundary_cm-1": {"R": [29, 29, 29, 30, 30, 31, 31, 31, 118, 118, 118, 124, 156, 156, 156, 170, 170, 172, 172, 172, 177, 177, 177, 184], "X": [33, 33, 37, 37, 47, 47, 55, 56, 82, 87, 127, 127, 149, 149, 164, 165, 165, 172, 172, 180, 186, 186, 189, 191], "M": [34, 34, 35, 36, 51, 51, 54, 55, 102, 104, 104, 109, 156, 156, 157, 170, 171, 171, 172, 172, 184, 184, 187, 189]}, "dispersion_cm-1": {"(ζ, 0, 0)": {"ζ = 0": [0, 0, 0, 37, 37, 37, 37, 37, 37, 137, 137, 139, 152, 152, 157, 166, 166, 174, 175, 175, 179, 179, 179, 198], "ζ = 1/8*": [12, 12, 22, 37, 37, 39, 39, 40, 40, 132, 136, 137, 152, 152, 159, 165, 165, 175, 175, 175, 179, 180, 180, 197], "ζ = 1/4*": [22, 22, 38, 38, 42, 42, 43, 47, 47, 119, 133, 133, 151, 151, 162, 165, 165, 174, 174, 180, 180, 183, 183, 196], "ζ = 3/8*": [30, 30, 38, 38, 46, 46, 53, 53, 65, 103, 129, 129, 150, 150, 164, 165, 165, 173, 173, 180, 185, 185, 185, 194], "ζ = 1/2": [33, 33, 37, 37, 47, 47, 55, 56, 82, 87, 127, 127, 149, 149, 164, 165, 165, 172, 172, 180, 186, 186, 189, 191]}, "(ζ, ζ, 0)": {"ζ = 0": [0, 0, 0, 37, 37, 37, 37, 37, 37, 137, 137, 139, 152, 152, 157, 166, 166, 174, 175, 175, 179, 179, 179, 198], "ζ = 1/8*": [13, 20, 32, 38, 39, 39, 41, 41, 43, 130, 131, 135, 152, 154, 158, 165, 167, 174, 174, 177, 179, 181, 181, 197], "ζ = 1/4*": [23, 37, 40, 42, 42, 47, 47, 51, 62, 117, 117, 129, 152, 155, 158, 167, 169, 173, 173, 177, 183, 183, 185, 193], "ζ = 3/8*": [29, 39, 39, 40, 49, 50, 52, 53, 85, 107, 108, 120, 155, 156, 157, 169, 170, 171, 173, 174, 184, 184, 187, 190], "ζ = 1/2": [34, 34, 35, 36, 51, 51, 54, 55, 102, 104, 104, 109, 156, 156, 157, 170, 171, 171, 172, 172, 184, 184, 187, 189]}, "(ζ, ζ, ζ)": {"ζ = 0": [0, 0, 0, 37, 37, 37, 37, 37, 37, 137, 137, 139, 152, 152, 157, 166, 166, 174, 175, 175, 179, 179, 179, 198], "ζ = 1/8*": [17, 17, 39, 39, 39, 42, 43, 43, 46, 129, 129, 130, 153, 153, 157, 167, 167, 174, 174, 177, 178, 182, 182, 196], "ζ = 1/4*": [27, 27, 39, 39, 39, 49, 49, 49, 81, 117, 117, 119, 155, 155, 157, 169, 169, 172, 172, 176, 181, 184, 184, 192], "ζ = 3/8*": [30, 30, 34, 34, 35, 39, 40, 40, 107, 115, 115, 120, 156, 156, 156, 170, 170, 171, 171, 173, 179, 180, 180, 187], "ζ = 1/2": [29, 29, 29, 30, 30, 31, 31, 31, 118, 118, 118, 124, 156, 156, 156, 170, 170, 172, 172, 172, 177, 177, 177, 184]}}, "density_of_states": {"bin_width_cm-1": 10, "percent_of_modes": [0, 0, 3, 13, 13, 5, 1, 1, 1, 2, 2, 5, 4, 1, 0, 11, 8, 14, 13, 2]}, "mean_frequency_cm-1": 117, "mean_frequency_by_element_cm-1": {"Cd": 98, "Te": 113, "Se": 145}, "debye_temperature_of_the_mean_frequency_K": 225, "widest_gap_cm-1": 10, "branch_groups": [{"branches": 12, "range_cm-1": [0, 139], "kinetic_energy_percent": {"Cd": 69, "Se": 20, "Te": 11}}, {"branches": 12, "range_cm-1": [149, 198], "kinetic_energy_percent": {"Se": 55, "Cd": 31, "Te": 14}}], "zero_point_energy_meV_per_atom": 21.8, "vibrational_free_energy_meV_per_atom": {"50 K": 20, "100 K": 12, "200 K": -17, "298 K": -57, "600 K": -226, "1000 K": -509}, "vibrational_entropy_J_per_K_mol_atoms": {"50 K": 9.2, "100 K": 19.9, "200 K": 34.8, "298 K": 44.3, "600 K": 61.4, "1000 K": 74.1}, "isochoric_heat_capacity_J_per_K_mol_atoms": {"50 K": 11.6, "100 K": 19.1, "200 K": 23.2, "298 K": 24.1, "600 K": 24.7, "1000 K": 24.9}, "isochoric_specific_heat_at_298_K_J_per_g_K": 0.237, "mean_on_site_force_constant_N_per_m": {"Cd": 85, "Te": 119, "Se": 112}, "rms_displacement_along_one_axis_at_298_K_Å": {"Cd": 0.15, "Te": 0.13, "Se": 0.129}, "rms_displacement_along_one_axis_at_0_K_Å": {"Cd": 0.048, "Te": 0.042, "Se": 0.046}}, "structure": {"cell": {"a": 6.206}, "sites": [["Cd", "4e", 0.2589, 0.2589, 0.2589], ["Te", "1a", 0, 0, 0], ["Se", "3c", 0, 0.5, 0.5]], "relaxed_in": "r²SCAN+rVV10", "starting_structure": "an ordered model of a disordered alloy, made by putting other elements into a structure from the Materials Project or the Crystallography Open Database and relaxing it with the learned potential PET-OMat"}, "ground_state": {"method": "r²SCAN+rVV10", "program": "dft", "energy_above_hull_meV_per_atom": 11, "magnetic_order": "none"}, "notes_on_the_results": {"notes": ["The zone's boundary is listed only where a wave doubles the cell. The softest mode there has 55% of its kinetic energy on Cd and 35% on Te. Te moves furthest."]}, "run_times": {"this_property": ["r²SCAN+rVV10 single point (8 atoms, 256 k-points): 14 s on 4 vCPUs (AMD EPYC).", "r²SCAN+rVV10 single point, 14 runs: from 17 s (8 atoms, 256 k-points) to 61 s (16 atoms, 128 k-points) on 16 vCPUs (AMD EPYC), summing to 8.6 min.", "r²SCAN DFPT permittivity and Born charges with their ground state (8 atoms, 5×5×5 k-mesh, 7×7×7 k-mesh for the density and further k-points of its own for the field's response): 64 s on 16 vCPUs (AMD EPYC).", "phonopy, phonon spectrum and thermal properties from given force constants (8 atoms): 2 s on 4 vCPUs (AMD EPYC).", "phonopy, phonon density of states from given force constants (8 atoms): 2 s on 4 vCPUs (AMD EPYC).", "phonopy, phonon dispersion from given force constants (8 atoms): 2 s on 4 vCPUs (AMD EPYC).", "Together these used 2.6 vCPU-hours."]}}